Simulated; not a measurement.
{"formula": "Nd3NbO7", "space_group": "Pnma", "property": "band gap", "method": {"name": "HSE06, without phonons or spin–orbit coupling", "program": "our DFT code"}, "notes": ["Real 4f levels can lie within the gap, and absorb light below it.", "The remaining notes are on the crystal's structure and ground state.", "Nd is calculated as trivalent, with its 4f electrons held in the core, so their moment and levels are left out. Its PAW file is pslibrary's, regenerated with an added f projector that was set by agreement with VASP."], "structure": {"cell": {"a": 7.61, "b": 10.947, "c": 7.678}, "sites": [["Nd", "4c", 0.0125, 0.25, 0.2069], ["Nd", "8d", 0.2497, 0.5246, 0.046], ["Nb", "4c", 0.0038, 0.25, 0.7468], ["O", "4c", 0.2465, 0.25, 0.671], ["O", "8d", 0.0365, 0.1275, 0.9474], ["O", "8d", 0.0435, 0.615, 0.4064], ["O", "8d", 0.2438, 0.6176, 0.7723]], "relaxed_in": "r²SCAN", "starting_structure": "a calculated one from the Materials Project"}, "values": {"band_gap_eV": 4.48, "gap_type": "direct", "valence_top_at": "Γ", "conduction_bottom_at": "Γ", "least_direct_gap_eV": 4.48}, "ground_state": {"method": "r²SCAN", "program": "our DFT code", "energy_above_hull_meV_per_atom": 0, "band_gap_eV": 3.45, "magnetic_order_without_4f_moments": "none"}, "notes_on_the_results": {"on_the_method": {"known_error": "In our tests on 35 oxides of early transition metals to which it gave over 4 eV, HSE06's gap was always wider than the measured one, mostly an edge of absorption, by 1.0 eV on average."}}, "run_times": {"this_property": ["Our DFT code, HSE06 single point with band energies (44 atoms, 8 k-points, bands at 5 k-points): 6.5 min on 16 vCPUs (AMD EPYC)."]}}